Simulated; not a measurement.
{"formula": "CsPuMo2O8", "space_group": "P-3m1", "property": "effective masses", "method": {"name": "r²SCAN without spin–orbit coupling or phonons, as the bare bands' conductivity masses, averaged over each edge's carriers at 300 K", "program": "The DFT code and BoltzTraP2 26.3.1"}, "notes": ["A carrier's mass is the harmonic mean over directions.", "The distance to the next band is the least at one k-point, among the states within 0.1 eV of the edge.", "A density-of-states mass is that of one band with both spins which would hold as many carriers.", "The moments are held in their order, which a real crystal may have lost at 300 K. Another order, even of nearly the same energy, can halve or double a heavy mass.", "Values are capped at 50 mₑ. A heavier mass is only rough, and the interpolation's noise can make it far too light.", "In reality an actinide's 5f bands are much changed by spin–orbit coupling and by correlation, which are left out, so the figures for any edge that is made of them are only a rough guide.", "The remaining notes are on the crystal's structure and ground state.", "A partly filled 5f shell has several states in r²SCAN, and a calculation can end in one that is up to 0.1 eV per atom above the lowest, with another gap and another ranking of the magnetic orders.", "r²SCAN puts the filled 5f levels of plutonium too high and the empty ones too low, so the real gap may be much wider than r²SCAN's, as it was by 1.5 to 2 eV in our tests of three dioxides.", "With spin–orbit coupling a gap in r²SCAN is usually too narrow, so it needn't be nearer the real one than the gap without.", "r²SCAN can choose the wrong magnetic order, or give one to a crystal that really has none."], "caution": "Some of these results are doubtful; see the notes after them.", "values": {"electron_mass_mₑ": 5.7, "electron_masses_by_direction_mₑ": {"in the ab plane": 3.8, "along c": "over 50"}, "electron_density_of_states_mass_mₑ": 7.3, "effective_density_of_conduction_states_at_300_K_per_cm3": 5e+20, "conduction_bottom_at": "A", "distance_to_the_next_conduction_band_of_its_spin_eV": 0.0, "distance_to_the_conduction_bottom_of_the_other_spin_eV": 0.39, "hole_mass_mₑ": "over 50", "hole_masses_by_direction_mₑ": {"in the ab plane": "over 50", "along c": "over 50"}, "hole_density_of_states_mass_mₑ": 25, "effective_density_of_valence_states_at_300_K_per_cm3": 3.1e+21, "valence_top_at": "A", "distance_to_the_next_valence_band_of_its_spin_eV": 0.13, "distance_to_the_valence_top_of_the_other_spin_eV": "over 3"}, "structure": {"cell": {"a": 6.017, "c": 8.391}, "sites": [["Cs", "1a", 0, 0, 0], ["Pu", "1b", 0, 0, 0.5], ["Mo", "2d", "1/3", "2/3", 0.2537], ["O", "2d", "1/3", "2/3", 0.0484], ["O", "6i", 0.1714, 0.8286, 0.323]], "relaxed_in": "r²SCAN", "starting_structure": "a calculated one from the Alexandria database"}, "ground_state": {"method": "r²SCAN", "program": "dft", "energy_above_hull_meV_per_atom": 23, "magnetic_order": "ferromagnetic", "kind_of_order_is_decided_in_this_method": false}, "notes_on_the_results": {"notes": ["Spin–orbit coupling, which is left out, takes much of r²SCAN's gap, so the real masses may be far from these, and even several times lighter.", "Electrons, whose edge lies at A: 3.80 mₑ in the ab plane and 3900 along c, with a harmonic mean of 5.69. Their density-of-states mass, that of one band with both spins which would hold as many carriers as all their valleys do, is 7.31 mₑ. Two bands of one spin meet at the edge, to within 5 meV. The other spin's edge lies about 0.39 eV higher.", "Holes, whose edge lies at A: 950 mₑ in the ab plane and 8400 along c, with a harmonic mean of 1300. Their density-of-states mass, that of one band with both spins which would hold as many carriers as all their valleys do, is 24.7 mₑ. At the edge's own wavevector, the next band of its spin lies 0.14 eV lower. Among the states within 0.1 eV of the edge, that vertical distance falls to about 0.13 eV. The other spin's edge lies about 3.57 eV lower.", "HSE06 puts the conduction bottom at Γ, so the electrons' masses may differ from these.", "HSE06 puts the valence top at K, so the holes' masses may differ from these.", "The gap of these bands, 0.77 eV, is well under HSE06's, 2.52, so their edges may be other states than the real ones, or have other shapes.", "The remaining notes are on the crystal's structure and ground state.", "The ground state's moments on plutonium are the spins alone, without the orbital moments that spin–orbit coupling brings. The real moments on plutonium, and their order, may be quite different, or they may vanish.", "The magnetic order is undecided, since the lowest states are too close to rank with confidence."], "on_the_method": {"known_error": "We have no test on magnets or on bands as narrow as its electrons' and holes', whose masses depend strongly on the functional, and whose real carriers often hop as small polarons."}}, "run_times": {"this_property": ["r²SCAN single point with band energies, 4 runs (12 atoms, 144 k-points, spin-polarised): from 21 s to 89 s (both of those: bands at 320 k-points) on 16 vCPUs, summing to 2.8 min.", "r²SCAN single point with band energies (12 atoms, 144 k-points, bands at 2 k-points, spin-polarised): 72 s on 4 vCPUs (Intel Xeon).", "BoltzTraP2, band interpolation and Boltzmann transport (12 atoms, 8 bands, 100 irreducible k-points): 4 s on 4 vCPUs (AMD EPYC).", "Together these used 50 vCPU-minutes."]}}